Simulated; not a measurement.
{"material": "R-3m YOF(01-12) on P6₃/mmc Ti(0001)", "what": "A dielectric film's permittivity, and the inverse capacitance of its ideal interface, calculated in r²SCAN+rVV10", "check_against_measurements": "The interface capacitance from this method failed its check against measurements, so it is only an ideal, abrupt interface's and shouldn't be taken for a real device's. On six measured capacitors it did worse than guessing, being about 60 m²/F too low for two of amorphous Al₂O₃, for which sapphire stood in, and from 7 too low to 9 too high for the others. The permittivities were far better than guessing, but also missed the bars that were set beforehand: the static one through a few crystals with soft modes, and the electronic one narrowly.", "cell": {"method": "Both lattices are from r²SCAN+rVV10 in VASP, and the electrode is strained to fit the film. This is the pair's smallest fit, whose faces needn't be those that would grow. The learned potential PET-MAD, with D3's dispersion, relaxed 32 placings and chose the endings and how the two lie. r²SCAN+rVV10 in our DFT code then relaxed the stack to 0.01 eV/Å, within any symmetry that it nearly had, and with the electrode's last 3 Å held where that potential left it. The DFT runs have no spin. It wasn't searched for unstable modes, and nothing tests whether the two would react.", "film": {"bulk_lattice_lengths_A": [3.786, 3.786, 18.832], "atoms": 84, "thickness_between_outer_atoms_A": 20.7, "plane_at_the_interface_before_relaxing": "2 F and 2 O"}, "electrode": {"bulk_lattice_lengths_A": [2.93, 2.93, 4.638], "atoms": 35, "thickness_between_outer_atoms_A": 9.5, "plane_at_the_interface_before_relaxing": "7 Ti", "strain_in_the_plane": "−1.0% and −2.3%"}, "shortest_distance_across": "2.05 Å, from the electrode's Ti to the film's O"}, "definitions": "The permittivity is along the film's normal. For a film of thickness t, 1/C per area is t/(ε ε₀) plus this one interface's inverse capacitance, and a capacitor's other interface adds its own. t counts from where the film would begin if all its atoms had the density of its middle, and each Å by which that plane is moved into the film adds 11.29/ε m²/F. A negative value only means that the film acts thinner than t. The added oxide thickness is the same quantity in Å of SiO₂. The electrode's imperfect screening is included. A small part of that, the Fermi level's rise within its bands, was worked out from its levels outside the program. Here t counts from 1.09 Å above the electrode's highest atom. Our DFT code's own output counts t from the input's dielectric_boundary, midway between the two sides, and lacks that small part, so it prints another value.", "with_relaxed_ions": {"method": "r²SCAN+rVV10, on 4×4 k-points with 0.15 eV of Gaussian smearing. A charged sheet over the film draws in 3×10¹² electrons per cm², and the values come from a straight line through the potential's change in the film. The ions relax in its field, at 0 K, with the film free along its normal and in shear but clamped in its plane. Constant forces cancel those that the first relaxation left.", "program": "Our DFT code (PAW, 500 eV)", "known_error": "The permittivity was a median of 4% from measurements at room temperature, on 39 crystals, but four of the five measured above 30 came out 18 to 110% too high. The inverse capacitance failed its check, and in trials on about 40 stacks a thicker film, a tighter relaxation or an electrode's finer k-mesh moved it by up to 0.8 m²/F, but for one that then fell into another structure.", "errors_from_the_lines_bend_and_any_leak_alone": {"permittivity": 0.1, "inverse_capacitance_m2_per_F": 0.1}, "static_permittivity": 12.1, "inverse_interface_capacitance_m2_per_F": -1.3, "added_oxide_thickness_A": -0.4}, "with_frozen_ions": {"method": "r²SCAN+rVV10, on 4×4 k-points with 0.15 eV of Gaussian smearing. A charged sheet over the film draws in 3×10¹² electrons per cm², and the values come from a straight line through the potential's change in the film. The ions are frozen.", "program": "Our DFT code (PAW, 500 eV)", "known_error": "The permittivity was 5% too high on average, against 36 measured crystals. This inverse capacitance wasn't compared with measurements. A k-mesh twice as fine moved it by up to 0.3 m²/F on ten electrodes. VASP repeated it within 0.5 on five of the six stacks that had a value in both codes.", "errors_from_the_lines_bend_and_any_leak_alone": {"permittivity": 0.01, "inverse_capacitance_m2_per_F": 0.1}, "electronic_permittivity": 3.32, "inverse_interface_capacitance_m2_per_F": -3.0, "added_oxide_thickness_A": -1.0}, "bulk_crystal": {"method": "The dielectric response of the film's bulk crystal in r²SCAN+rVV10, along the film's normal, at 0 K and in a fixed cell", "program": "our DFT code", "known_error": "Against measurements, the electronic value was 5% too high on average (41 crystals). The static one was a median of 5% off (43), but up to 60% too high where a mode is soft, and over three times too high in rutile.", "pressure_at_this_lattice_GPa": 0.0, "static_permittivity": 12.1, "electronic_permittivity": 3.31}, "structure": {"about": "As relaxed above. The first 84 atoms are the film's.", "cell_in_the_plane_A": [[-7.572, 0.0], [-3.786, -6.647]], "symbols": "O F Y Y F O O F Y Y F O O F Y Y F O O F Y Y F O O F Y Y F O O F Y Y F O O F Y Y F O O F Y Y F O O F Y Y F O O F Y Y F O O F Y Y F O O F Y Y F O O F Y Y F O O F Y Y F O Ti Ti Ti Ti Ti Ti Ti Ti Ti Ti Ti Ti Ti Ti Ti Ti Ti Ti Ti Ti Ti Ti Ti Ti Ti Ti Ti Ti Ti Ti Ti Ti Ti Ti Ti", "positions_A": "-5.97 -3.13 37.39; -7.87 -6.49 37.53; -5.97 -5.19 36.66; -7.87 -2.22 36.64; -5.97 -0.81 35.94; -4.08 -4.37 35.82; -7.87 -1.99 34.39; -5.97 -5.47 34.31; -7.87 -4.13 33.61; -5.97 -1.11 33.54; -4.08 -6.41 32.84; -5.97 -3.24 32.77; -5.98 -0.90 31.28; -7.87 -4.40 31.21; -5.98 -3.04 30.53; -4.08 -0.02 30.43; -5.98 -5.32 29.74; -4.08 -2.16 29.68; -7.87 -6.47 28.18; -5.97 -3.32 28.12; -7.87 -1.97 27.43; -5.98 -5.59 27.33; -4.09 -4.24 26.64; -5.98 -1.09 26.59; -5.98 -5.40 25.08; -7.87 -2.23 25.02; -5.98 -0.89 24.35; -7.87 -4.50 24.23; -5.97 -3.17 23.56; -4.09 0.00 23.48; -7.88 -4.28 21.98; -5.99 -1.20 21.93; -7.88 -6.47 21.26; -5.98 -3.43 21.14; -4.06 -2.04 20.35; -6.00 -5.61 20.46; -5.96 -3.33 18.90; -7.86 0.15 18.90; -6.00 -5.42 18.24; -7.87 -2.46 18.00; -6.08 -1.09 17.63; -4.34 -4.62 16.92; -2.19 -3.13 37.39; -4.08 -6.49 37.54; -9.76 -5.19 36.66; -4.08 -2.22 36.64; -2.19 -0.81 35.94; -7.87 -4.37 35.82; -4.08 -1.99 34.39; -9.76 -5.47 34.31; -4.08 -4.13 33.61; -2.19 -1.11 33.54; -7.87 -6.41 32.84; -2.19 -3.24 32.77; -2.19 -0.90 31.28; -4.08 -4.40 31.21; -2.19 -3.04 30.53; -7.87 -0.02 30.43; -9.76 -5.32 29.74; -7.87 -2.16 29.68; -4.08 -6.47 28.18; -2.19 -3.32 28.12; -4.08 -1.97 27.43; -9.76 -5.59 27.33; -7.87 -4.23 26.64; -2.19 -1.09 26.58; -9.76 -5.39 25.09; -4.08 -2.23 25.03; -2.19 -0.89 24.33; -4.08 -4.50 24.24; -2.20 -3.18 23.56; -7.87 0.00 23.49; -4.09 -4.29 21.97; -2.18 -1.20 21.95; -4.08 -6.46 21.26; -9.77 -3.44 21.10; -7.90 -2.05 20.35; -9.74 -5.60 20.43; -9.79 -3.37 18.81; -4.11 0.03 18.75; -9.81 -5.45 18.09; -4.09 -2.39 17.87; -2.01 -0.92 17.53; -7.64 -4.50 16.80; -6.48 -1.25 6.00; -7.00 -2.82 8.19; -6.52 -1.27 10.61; -6.85 -2.84 13.01; -6.26 -1.17 15.46; -5.93 -4.10 6.00; -6.45 -5.67 8.19; -5.96 -4.14 10.60; -6.40 -5.69 13.19; -5.85 -4.00 15.37; -3.77 -2.20 6.00; -4.29 -3.77 8.19; -3.81 -2.23 10.58; -4.31 -3.90 12.86; -3.72 -2.18 14.80; -3.23 -5.05 6.00; -11.32 -6.62 8.19; -3.20 -5.10 10.58; -11.34 -6.73 13.00; -3.34 -5.09 15.19; -8.64 -3.15 6.00; -9.16 -4.72 8.19; -8.63 -3.15 10.55; -9.16 -4.71 12.94; -8.55 -3.16 15.06; -8.10 -6.00 6.00; -4.83 -0.92 8.19; -8.07 -5.99 10.60; -4.87 -0.80 12.88; -8.12 -5.90 15.27; -1.61 -0.30 6.00; -2.13 -1.87 8.19; -1.62 -0.24 10.61; -2.06 -1.86 12.79; -1.60 -0.67 15.42"}, "run_times": ["structure search with the learned potential PET-MAD and D3 (119 atoms): 200 s on 16 vCPUs (Intel Xeon).", "r²SCAN+rVV10 relaxation of the stack in our DFT code (119 atoms): 1,269 s on 16 vCPUs (AMD EPYC).", "r²SCAN+rVV10 gating of the stack with frozen ions in our DFT code (119 atoms): 709 s on 16 vCPUs (AMD EPYC).", "r²SCAN+rVV10 gating of the stack with relaxed ions in our DFT code (119 atoms): 1,887 s on 32 vCPUs (AMD EPYC).", "r²SCAN+rVV10 dielectric response of the bulk crystal in our DFT code (6 atoms): 47 s on 16 vCPUs (AMD EPYC)."]}